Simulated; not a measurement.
{"formula": "SbF3", "space_group": "P2_12_12_1", "property": "Bader charges", "method": {"name": "r²SCAN, with Bader's analysis of the density", "program": "our DFT code", "known_error": "In our tests on over 100 crystals, our DFT code's and VASP's mean charges of an element differed by 0.01 e in the median, and by about 0.3 e at most, in perchlorates, where our DFT code's match a calculation with all the electrons."}, "notes": ["A Bader charge is not an oxidation state: in a salt it's usually smaller, and in an alloy it also counts how the atoms share the space.", "Our own script averages the atoms' charges, and gives any maximum of the density on a bond between two like atoms of a non-metal or metalloid to those atoms.", "The values leave out spin–orbit coupling.", "The remaining notes are on the crystal's structure and ground state.", "The gap of a halide in r²SCAN is typically 25 to 35% too narrow, by our tests."], "values": {"mean_charges_e": {"Sb": 2.26, "F": -0.75}, "mean_basin_volumes_Å3": {"Sb": 18.7, "F": 15.3}}, "structure": {"cell": {"a": 4.503, "b": 7.565, "c": 7.622}, "sites": [["Sb", "4a", 0.1063, 0.236, 0.2426], ["F", "4a", 0.1439, 0.8394, 0.0761], ["F", "4a", 0.1904, 0.4964, 0.1889], ["F", "4a", 0.2641, 0.229, 0.91]], "relaxed_in": "r²SCAN", "starting_structure": "a calculated one from the Open Quantum Materials Database"}, "ground_state": {"method": "r²SCAN", "program": "our DFT code", "energy_above_hull_meV_per_atom": 5, "magnetic_order": "none"}, "notes_on_the_results": {"notes": ["The remaining notes are on the crystal's structure and ground state.", "The crystal lies 5 meV per atom above another structure of this formula, a measured one (COD 1527327) in space group Ama2, made of separate SbF₃ molecules."]}, "run_times": {"this_property": ["Our DFT code, r²SCAN single point with Bader charges (16 atoms, 160 k-points): 51 s on 4 vCPUs (Intel Xeon)."]}}